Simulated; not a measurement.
{"formula": "Pu4PCl5", "space_group": "C2/m", "property": "relaxed structure and formation energy", "method": {"name": "r²SCAN+rVV10", "program": "dft", "known_error": "On compounds of Pa to Cm in our tests, with or without rVV10, it missed over 50 measured formation enthalpies by 0.07 to 0.08 eV per atom and 147 volumes by 2.2% on average."}, "notes": ["A learned potential took the relaxation's first steps, and DFT finished it. No distortion of lower symmetry was looked for, except any that an order of spins or orbitals brings, so the crystal may be unstable against one.", "The values with spin–orbit coupling rest on a further run, with no atom moved and the spins started along c. All the others leave it out. With Pa to Cm we haven't tested the coupling's effect on the formation energy against measurement, and it can differ much between functionals and between programs.", "The hull is built from a list of measured and predicted phases of these elements, in the same method. Most of those were relaxed by a learned potential and then loosely by DFT, which in a few left the potential's cell as it was.", "In our tests the cohesive energies of Th to Cm missed by up to 1 eV per atom.", "The density takes Pu's mass number as 244.", "A label such as Pu1 counts that element's sites, in the structure's order.", "Our list of phases has no other structure of this formula, so none was compared.", "A partly filled 5f shell has several states in r²SCAN, and a calculation can end in one that is up to 0.1 eV per atom above the lowest, with another gap and another ranking of the magnetic orders.", "The moments on plutonium are the spins alone, without the orbital moment, which opposes the spin and is usually as large or larger. The real moments on plutonium, and their order, may be quite different, or they may vanish. With five 5f electrons plutonium's real moment is about 1 μB at most, and with six it is zero, so a larger spin here doesn't mean a larger real moment.", "Plutonium has no stable isotope, so this crystal is radioactive.", "Its gap is called direct or indirect in the zone of the magnetic cell, which is twice as large as the crystal's primitive cell and folds its bands. r²SCAN puts the filled 5f levels of plutonium too high and the empty ones too low, so the real gap may be much wider than r²SCAN's, as it was by 1.5 to 2 eV in our tests of three dioxides.", "r²SCAN+rVV10 can choose the wrong magnetic order, or give one to a crystal that really has none."], "structure": {"cell": {"a": 16.861, "b": 3.787, "c": 8.262, "beta": 100.39}, "sites": [["Pu", "4i", 0.1681, 0, 0.0683], ["Pu", "4i", 0.4909, 0, 0.757], ["P", "2a", 0, 0, 0], ["Cl", "2c", 0, 0, 0.5], ["Cl", "4i", 0.3243, 0, 0.6723], ["Cl", "4i", 0.3395, 0, 0.1976]], "relaxed_in": "r²SCAN+rVV10", "before_relaxation": {"source": "a calculated one from the Alexandria database", "space_group": "C2/m", "cell": {"a": 17.43, "b": 4.003, "c": 8.113, "beta": 101.66}, "sites": [["Pu", "4i", 0.1634, 0, 0.0692], ["Pu", "4i", 0.4976, 0, 0.7571], ["P", "2a", 0, 0, 0], ["Cl", "2c", 0, 0, 0.5], ["Cl", "4i", 0.3333, 0, 0.6838], ["Cl", "4i", 0.3338, 0, 0.1796]]}}, "values": {"formation_energy_eV_per_atom": -2.03, "energy_above_hull_meV_per_atom": 40, "cohesive_energy_eV_per_atom": 4.52, "band_gap_eV": 0.12, "gap_is_direct": false, "least_direct_gap_eV": 0.14, "density_g_per_cm3": 7.58, "volume_Å3_per_atom": 25.94, "magnetic_order": "antiferromagnetic", "kind_of_order_is_decided_in_this_method": true, "net_moment_μB_per_formula_unit": 0.0, "formation_energy_with_spin_orbit_eV_per_atom": -1.982, "band_gap_with_spin_orbit_eV": 0.12, "dimensions_of_bonding": 3, "is_polar": false, "nearest_neighbours_Å": {"Pu–P": 2.74, "Pu–Cl": 2.77}, "neighbours": {"Pu1": "1 P at 2.79 Å and 5 Cl (2 at 2.84 and 3 at 2.89 Å) [PuPCl₅ octahedron, angles 79 to 101°]", "Pu2": "2 P at 2.74 Å and 4 Cl (1 at 2.77, 1 at 2.82 and 2 at 2.87 Å) [PuP₂Cl₄ octahedron, angles 83 to 96°]", "P": "6 Pu (4 at 2.74 and 2 at 2.79 Å)", "Cl1": "4 Pu at 2.87 Å", "Cl2": "3 Pu (1 at 2.77 and 2 at 2.84 Å)", "Cl3": "4 Pu (1 at 2.82 and 3 at 2.89 Å)"}, "shortest_distances_of_other_pairs_Å": {"Pu–Pu": 3.69}, "lowest_mixture_of_other_formulas": [{"formula": "Pu2Cl5", "space_group": "C2/c", "share_of_atoms": 0.7, "formation_energy_eV_per_atom": -2.505, "structure_is_from": "OQMD"}, {"formula": "Pu4P3", "space_group": "I-43d", "share_of_atoms": 0.233, "formation_energy_eV_per_atom": -1.356, "structure_is_by_analogy": true}, {"formula": "Pu", "share_of_atoms": 0.067}], "energy_above_that_mixture_meV_per_atom": 40}, "notes_on_the_results": {"notes": ["Through its 1 P and 5 Cl, Pu1 shares edges with 8 Pu, and corners with 2 Pu (Pu–P/Cl–Pu 166 to 180°). Through its 2 P and 4 Cl, Pu2 shares edges with 8 Pu, and corners with 5 Pu (Pu–P/Cl–Pu 166 to 180°).", "The formation energy is relative to distorted δ-Pu (not its usual form, antiferromagnetic in r²SCAN+rVV10, unlike the real metal), black P (measured enthalpies usually start from red P or else from white P, which lies higher) and Cl₂ molecules.", "Spin–orbit coupling changes the gap by at most a third, and on average narrows the direct gaps by under a third of the least one, so the bands are taken not to be inverted by it."]}, "run_times": {"relaxation_and_ground_state": ["The learned potential PET-OMat, first guess at the structure, which DFT may not use (10 atoms): 9 s on 4 vCPUs (Intel Xeon).", "r²SCAN+rVV10 single point (10 atoms, 36 k-points, spin-polarised): 2.4 min on 4 vCPUs (Intel Xeon).", "r²SCAN+rVV10 single point, 40 runs (spin-polarised): from 20 s (10 atoms, 80 k-points, light settings) to 9.0 min (10 atoms, 432 k-points) on 16 vCPUs, summing to 81 min.", "r²SCAN+rVV10 single point (20 atoms, 216 k-points, spin-polarised): 5.1 min on 32 vCPUs (Intel Xeon).", "r²SCAN+rVV10 relaxation, 9 runs (spin-polarised): from 3.5 min (10 atoms, 160 k-points, 9 steps) to 19 min (10 atoms, 432 k-points, 9 steps) on 16 vCPUs, summing to 96 min.", "r²SCAN+rVV10 relaxation (20 atoms, 80 k-points, spin-polarised, 9 steps): 21 min on 32 vCPUs (Intel Xeon).", "r²SCAN+rVV10 relaxation, with its SCF unconverged (20 atoms, 80 k-points, spin-polarised): 3.2 min on 16 vCPUs (Intel Xeon).", "r²SCAN+rVV10 single point with band energies, 3 runs (20 atoms, spin-polarised): from 92 s (40 k-points, bands at 11 k-points) to 5.4 min (216 k-points, bands at 116 k-points) on 16 vCPUs, summing to 9.7 min.", "r²SCAN+rVV10+SOC single point with band energies, 2 runs (20 atoms, 40 k-points): 18 min (bands at 11 k-points) and 90 min (with a search for the band edges over many further k-points) on 16 vCPUs (Intel Xeon).", "Together these used 94 vCPU-hours."]}}